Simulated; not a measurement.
{"formula": "LiAlSi2O6", "space_group": "C2/c", "property": "relaxed structure and ground state", "method": {"name": "AM05", "program": "VASP 6.6.1", "in_general": "The crystal is relaxed with density functional theory in VASP, a plane-wave PAW code, using AM05, a GGA functional, with spin. DFT starts from a learned potential's guess (PET-MAD or PET-OMat) where that lies near the starting structure, and from the starting structure too where the guess goes far. A few collinear magnetic orders are tried wherever a moment survives, and the relaxation keeps the starting symmetry unless such an order lowers it. All this is at 0 K, for perfectly ordered crystals, without zero-point energy, spin–orbit coupling, a Hubbard U or long-range dispersion forces. VASP gives the energies, forces and stresses, and our own optimiser moves the atoms and the cell, with the stress corrected for the finite cutoff."}, "structure": {"cell": {"a": 9.568, "b": 8.419, "c": 5.242, "beta": 110.58}, "sites": [["Li", "4e", 0, 0.2275, 0.25], ["Al", "4e", 0, 0.5934, 0.25], ["Si", "8f", 0.2073, 0.0937, 0.7433], ["O", "8f", 0.1085, 0.417, 0.1412], ["O", "8f", 0.1353, 0.2673, 0.7032], ["O", "8f", 0.1449, 0.0187, 0.4348]], "relaxed_in": "AM05", "starting_structure": "a measured one from the Crystallography Open Database", "before_relaxation": {"space_group": "C2/c", "cell": {"a": 9.462, "b": 8.392, "c": 5.221, "beta": 110.18}, "sites": [["Li", "4e", 0, 0.2253, 0.25], ["Al", "4e", 0, 0.5933, 0.25], ["Si", "8f", 0.2059, 0.0935, 0.7441], ["O", "8f", 0.1097, 0.4177, 0.1406], ["O", "8f", 0.1353, 0.2671, 0.6995], ["O", "8f", 0.1434, 0.0133, 0.4417]]}}, "values": {"volume_Å3_per_atom": 9.88, "density_g_per_cm3": 3.13, "band_gap_eV": 5.55, "least_direct_gap_eV": 5.66, "magnetic_order": "none"}, "measured": ["Measured at 293 K: a = 9.462 Å, b = 8.392 Å, c = 5.221 Å and β = 110.18° (Acta Crystallographica B, 1999; COD 2003129). The relaxed volume is 1.6% larger. In the measured cell, the relaxed fractional coordinates put every atom within 0.07 Å of its measured place."], "notes_on_the_results": {"notes": ["Relaxed LiAlSi₂O₆: space group C2/c, 20 atoms in the primitive cell, 9.88 Å³ per atom, 3.13 g/cm³", "Neighbours: Li has 6 O (2 at 2.09, 2 at 2.24 and 2 at 2.30 Å). Al has 6 O (2 at 1.83, 2 at 1.95 and 2 at 2.01 Å) [AlO₆ octahedron, angles 79 to 100°]. Si has 4 O (1 at 1.60, 2 at 1.64 and 1 at 1.65 Å) [SiO₄ tetrahedron, angles 103 to 117°]. O1 has 1 Si at 1.65 Å, 2 Al at 1.95 and 2.01 Å and 1 Li at 2.09 Å. O2 has 1 Si at 1.60 Å, 1 Al at 1.83 Å (Si–O–Al 150°) and 1 Li at 2.30 Å. O3 has 2 Si at 1.64 Å (138° apart) and 1 Li at 2.24 Å. The shortest Li–Si distance is 2.88 Å, Li–Al 3.02 Å, Al–Al 3.06 Å, Si–Si 3.06 Å and Al–Si 3.11 Å.", "Elemental O couldn't be calculated in AM05, so there is no formation energy.", "Magnetism: no moments survive from a start with parallel spins.", "Band gap (AM05): 5.55 eV, indirect, from the zone-boundary point k = (1, 0, 0) to Γ. The least direct gap is 5.66 eV, at Γ. Here k is in the reciprocal axes of the conventional cell."]}, "run_times": {"this_calculation": ["VASP, AM05 single point, 2 runs (20 atoms): 37 s (30 k-points, spin-polarised, light settings) and 57 s (120 k-points) on 32 vCPUs (Intel Xeon).", "The learned potential PET-OMat, finite-difference Hessian to precondition DFT's relaxation (20 atoms): 9 s on 4 vCPUs (AMD EPYC).", "VASP, AM05 relaxation (20 atoms, 30 k-points, 3 steps): 63 s on 32 vCPUs (Intel Xeon).", "VASP, AM05 single point with band energies (20 atoms, 48 k-points, bands at 115 k-points): 86 s on 32 vCPUs (Intel Xeon).", "Together these used 2.2 vCPU-hours."]}}